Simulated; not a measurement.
{"formula": "EuC2", "space_group": "C2/c", "property": "electric field gradients and quadrupole couplings", "method": {"name": "r²SCAN", "program": "dft", "known_error": "In our tests on 74 crystals, none a known magnet or with a U, 83 quadrupole couplings lay typically 10% from the measured ones, but small ones can be far off, and in four salts with nearly degenerate d orbitals Fe's Mössbauer splittings were mostly 1.6 to 3 times too large."}, "notes": ["The gradients are for atoms at rest. Vzz is the tensor's principal value of largest size. A coupling is the size of eQVzz/h, for the isotope's tabulated quadrupole moment Q (Stone, IAEA, INDC(NDS)-0833, 2021).", "Spin–orbit coupling is left out, which can move the gradients at and beside Eu. In our tests it moved some heavy elements' by next to nothing, and Bi's in Bi₂Se₃ by over half.", "We haven't compared a gradient at Eu with measurement, so the known error doesn't cover it.", "The gradients are those of the magnetic state, whose order, uneven filling of the orbitals or slight distortion can give a site a gradient or an asymmetry that the structure's symmetry forbids. Where it makes a site's atoms differ, the largest is given. An NQR line leaves out the hyperfine field of that order, which would split it.", "The remaining notes are on the crystal's structure and ground state.", "A real form can lie above another if it is made at high pressure or temperature. DFT can also misrank two forms, as r²SCAN puts rutile above anatase, and hcp Co above bcc.", "r²SCAN puts Eu's filled 4f levels too high, which narrows the gap of a compound of divalent Eu or closes it, and its volume can be 5% too small. It also binds trivalent Eu too weakly, by about 0.6 eV for each Eu atom beyond its usual error, in our test against measurement.", "r²SCAN can choose the wrong magnetic order in a metal."], "caution": "Some of these results are doubtful; see the notes after them.", "structure": {"cell": {"a": 6.771, "b": 4.286, "c": 7.259, "beta": 105.57}, "sites": [["Eu", "4e", 0, 0.1812, 0.25], ["C", "8f", 0.2107, 0.361, 0.9451]], "relaxed_in": "r²SCAN", "starting_structure": "a calculated one from the Materials Project"}, "values": {"sites": {"Eu": {"Vzz_1e21_V_per_m2": 7.33, "asymmetry": 0.36, "Vzz_axis": "at 80° to its shortest bond (to C)", "isotope": "151Eu", "quadrupole_coupling_size_MHz": 160, "highest_NQR_line_MHz": 46.9}, "C": {"Vzz_1e21_V_per_m2": -6.65, "asymmetry": 0.03}}}, "ground_state": {"method": "r²SCAN", "program": "dft", "energy_above_hull_meV_per_atom": 44, "magnetic_order": "antiferromagnetic", "kind_of_order_is_decided_in_this_method": false}, "notes_on_the_results": {"notes": ["At C, a coarser mesh of k-points may change the gradient by up to a quarter, or by 0.04 × 10²¹ V/m² where it is small.", "The remaining notes are on the crystal's structure and ground state.", "Another structure of this formula, one from the Materials Project in space group I4/mmm, lies 7 meV per atom below the crystal.", "The magnetic order is undecided, since the lowest states are too close to rank with confidence.", "In its magnetic order, a distortion strains the crystal by up to 0.6% and shifts atoms by up to 0.02 Å, which is averaged out in the structure that is given."]}, "run_times": {"this_property": ["r²SCAN single point with electric field gradients, 2 runs (12 atoms, spin-polarised): 44 s (468 k-points) and 90 s (960 k-points) on 16 vCPUs (AMD EPYC)."]}}